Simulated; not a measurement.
{"formula": "BiP4O12", "space_group": "C2/c", "property": "electric field gradients and quadrupole couplings", "method": {"name": "r²SCAN", "program": "dft", "known_error": "In our tests on 74 crystals, none a known magnet or with a U, 83 quadrupole couplings lay typically 10% from the measured ones, but small ones can be far off, and in four salts with nearly degenerate d orbitals Fe's Mössbauer splittings were mostly 1.6 to 3 times too large."}, "notes": ["The gradients are for atoms at rest. Vzz is the tensor's principal value of largest size. A coupling is the size of eQVzz/h, for the isotope's tabulated quadrupole moment Q (Stone, IAEA, INDC(NDS)-0833, 2021, and for Bi arXiv:2503.19488). A site's number counts its element's sites in the structure's order. The gradients are calculated with harder PAW data than usual, which can change the gradients at elements other than Bi by about a tenth.", "Spin–orbit coupling is left out, which can move the gradients at and beside Bi. In our tests it moved some heavy elements' by next to nothing, and Bi's in Bi₂Se₃ by over half.", "The gradients are those of the magnetic state, whose order, uneven filling of the orbitals or slight distortion can give a site a gradient or an asymmetry that the structure's symmetry forbids. Where it makes a site's atoms differ, the largest is given. An NQR line leaves out the hyperfine field of that order, which would split it.", "The remaining notes are on the crystal's structure and ground state.", "r²SCAN can choose the wrong magnetic order, or give one to a crystal that really has none."], "caution": "Some of these results are doubtful; see the notes after them.", "structure": {"cell": {"a": 16.011, "b": 7.117, "c": 9.341, "beta": 124.94}, "sites": [["Bi", "4e", 0, 0.2095, 0.25], ["P", "8f", 0.1399, 0.4725, 0.1224], ["P", "8f", 0.1452, 0.1319, 0.6901], ["O", "8f", 0.0647, 0.4871, 0.4332], ["O", "8f", 0.0617, 0.0576, 0.6989], ["O", "8f", 0.1234, 0.3037, 0.1996], ["O", "8f", 0.1373, 0.1111, 0.5223], ["O", "8f", 0.1569, 0.3501, 0.7403], ["O", "8f", 0.2487, 0.4491, 0.1534]], "relaxed_in": "r²SCAN", "starting_structure": "a calculated one from the Materials Project"}, "values": {"sites": {"Bi": {"Vzz_1e21_V_per_m2": -8.35, "asymmetry": 0.6, "Vzz_axis": "at 84° to its shortest bond (to O)", "isotope": "209Bi", "quadrupole_coupling_size_MHz": 85.2, "highest_NQR_line_MHz": 13.8}, "P1": {"Vzz_1e21_V_per_m2": -7.32, "asymmetry": 0.62}, "P2": {"Vzz_1e21_V_per_m2": -6.69, "asymmetry": 0.58}, "O1": {"Vzz_1e21_V_per_m2": 8.95, "asymmetry": 0.39, "isotope": "17O", "quadrupole_coupling_size_MHz": 5.54, "highest_NQR_line_MHz": 1.62}, "O2": {"Vzz_1e21_V_per_m2": 9.72, "asymmetry": 0.4, "isotope": "17O", "quadrupole_coupling_size_MHz": 6.02, "highest_NQR_line_MHz": 1.75}, "O3": {"Vzz_1e21_V_per_m2": 8.88, "asymmetry": 0.44, "isotope": "17O", "quadrupole_coupling_size_MHz": 5.49, "highest_NQR_line_MHz": 1.59}, "O4": {"Vzz_1e21_V_per_m2": -8.35, "asymmetry": 0.98, "isotope": "17O", "quadrupole_coupling_size_MHz": 5.17, "highest_NQR_line_MHz": 1.37}, "O5": {"Vzz_1e21_V_per_m2": 13.2, "asymmetry": 0.4, "isotope": "17O", "quadrupole_coupling_size_MHz": 8.16, "highest_NQR_line_MHz": 2.38}, "O6": {"Vzz_1e21_V_per_m2": 13.4, "asymmetry": 0.39, "isotope": "17O", "quadrupole_coupling_size_MHz": 8.31, "highest_NQR_line_MHz": 2.42}}}, "ground_state": {"method": "r²SCAN", "program": "dft", "energy_above_hull_meV_per_atom": 58, "magnetic_order": "ferromagnetic", "kind_of_order_is_decided_in_this_method": false}, "notes_on_the_results": {"notes": ["By Löwdin's projections, Bi's p orbital along the axis of Vzz holds 0.48 electrons, and the two across it 0.46 each on average. These counts move charge from anions to cations, so they compare only between sites with like neighbours, and to about 0.03 electron. In our tests an imbalance of under 0.2 electron followed the gradient poorly.", "Where the asymmetry is near 1, Vzz's sign and axis say little.", "The remaining notes are on the crystal's structure and ground state.", "Learned potentials relaxed some other structures of this formula and put them higher, and DFT didn't calculate them, so one may still be lower.", "The magnetic order is undecided, since a rougher run with opposed spins, which are slight within the atomic spheres, ended near or below parallel spins and wasn't followed up.", "In r²SCAN, a gap as narrow as this crystal's is often half the real one, or less.", "By the formula's charges, its Bi has a partly filled s shell, so in the real crystal those ions may split into two valences, and have no moments. In our tests the lowest forms of BaBiO₃, SrBiO₃ and BiO₂ had two Bi sites and no moments."]}, "run_times": {"this_property": ["r²SCAN single point with electric field gradients (34 atoms, 96 k-points, spin-polarised, 800 eV cutoff): 76 s on 16 vCPUs (AMD EPYC).", "r²SCAN single point (34 atoms, 96 k-points, spin-polarised): 55 s on 16 vCPUs (AMD EPYC).", "Together these used 35 vCPU-minutes."]}}